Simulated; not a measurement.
{"formula": "NiCuAs2", "space_group": "P-3m1", "property": "electric field gradients and quadrupole couplings", "method": {"name": "r²SCAN", "program": "our DFT code", "known_error": "In our tests on 74 crystals, 83 quadrupole couplings of various elements lay typically 10% from the measured ones, and within 25% four times in five, though small ones can be far off."}, "notes": ["The gradients are for atoms at rest. Vzz is the tensor's principal value of largest size. A coupling is the size of eQVzz/h, for the isotope's tabulated quadrupole moment Q (Stone, IAEA, INDC(NDS)-0833, 2021).", "The gradient at Ni is less sure than the known error says. In our repeats of gradients over 0.3 × 10²¹ V/m² that passed our other checks, our DFT code's and VASP's sizes differed by over a quarter at 17 of 48 sites of Ni and 12 of 44 of Ir, against 4% of all others."], "caution": "Some of these results are doubtful; see the notes after them.", "values": {"sites": {"Ni": {"Vzz_1e21_V_per_m2": -0.75, "asymmetry": 0.0, "isotope": "61Ni", "quadrupole_coupling_size_MHz": 2.93, "highest_NQR_line_MHz": 1.47}, "Cu": {"Vzz_1e21_V_per_m2": -3.44, "asymmetry": 0.0, "Vzz_axis": "along c (towards a neighbouring Ni)", "isotope": "63Cu", "quadrupole_coupling_size_MHz": 18.3, "highest_NQR_line_MHz": 9.16}, "As": {"Vzz_1e21_V_per_m2": 4.74, "asymmetry": 0.0, "isotope": "75As", "quadrupole_coupling_size_MHz": 35.7, "highest_NQR_line_MHz": 17.8}}}, "structure": {"cell": {"a": 3.73, "c": 4.992}, "sites": [["Ni", "1a", 0, 0, 0], ["Cu", "1b", 0, 0, 0.5], ["As", "2d", "1/3", "2/3", 0.2185]], "relaxed_in": "r²SCAN", "starting_structure": "a calculated one from the Alexandria database"}, "ground_state": {"method": "r²SCAN", "program": "our DFT code", "energy_above_hull_meV_per_atom": 56, "magnetic_order": "none"}, "notes_on_the_results": {"notes": ["By Löwdin's projections, Cu's d orbitals hold 9.69 electrons, and dxy + dx²−y² − (dxz + dyz)/2 − dz² is 0.00, with z along the axis of Vzz. These counts move charge from anions to cations, so they compare only between sites with like neighbours, and to about 0.03 electron. A positive imbalance makes Vzz more positive, but uneven p orbitals, which aren't counted, often outweigh it.", "At Ni and As, a coarser mesh of k-points may change the gradient by up to a quarter, or by 0.04 × 10²¹ V/m² where it is small."]}, "run_times": {"this_property": ["Our DFT code, r²SCAN single point with electric field gradients, 2 runs (4 atoms): 12 s (7,776 k-points) and 18 s (18,000 k-points) on 16 vCPUs (AMD EPYC).", "Our DFT code, r²SCAN single point (4 atoms, 3,888 k-points): 33 s on 4 vCPUs (AMD EPYC).", "Together these used 10 vCPU-minutes."]}}